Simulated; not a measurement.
{"formula": "CuHg2GaS4", "space_group": "I-4", "property": "point defect", "of": {"defect": "Li on Hg's site", "site": ["Hg", "2c", 0, 0.5, 0.25]}, "method": {"name": "r²SCAN supercell at one k-point, searched from several starting structures in PBEsol, corrected for its size, and set against HSE06's band edges", "program": "VASP 6.6.1, with our DFT code for the band edges and the permittivity, and pydefect 0.10.1 for the correction", "known_error": "Twenty-four acceptors' levels were 0.26 eV from measured ones on average, and mostly too deep; formation energies were 0.5 eV off for Schottky and Frenkel pairs, nearly all in halides, and a like calculation of neutral oxygen vacancies was 0.8 eV off."}, "notes": ["Charges from +1 to −1 were calculated, in a supercell of 48 atoms whose images lie 10.5 Å apart. There, at one mean-value k-point, away from Γ, VASP relaxed eight defect structures with PBEsol, and then, with r²SCAN, the best at each charge that the defect held. A relaxation stops, often at its first step in the second functional, once it is predicted to gain under 4 meV more in the first or 8 meV in the second, and that gain is counted. One that runs out of steps may have up to 50 meV left. The size correction (after Kumagai and Oba) uses a static permittivity of 16 to 21 by axis, from our DFT code's perturbation theory with r²SCAN. That functional gives this crystal a direct gap of only 0.18 eV, so the permittivity is a rough one, from a coarse k-mesh that avoids the points of high symmetry. Of two sites it is on the one that is lowest at a charge of −1, by 0.04 eV in PBEsol. Its other charges were started only there, and on another site its levels may differ.", "The remaining notes are on the crystal's structure and ground state.", "r²SCAN puts Cu's and Ag's filled d levels too high, so such a compound's gap is typically 0.6 to 1.1 eV too narrow, and can close."], "caution": "Some of these results are doubtful; see the notes after them.", "values": {"host_band_gap_eV": 0.98, "stable_charges": [0, -1], "transition_levels": [{"charges": "0/-1", "above_valence_band_eV": 0.02, "below_conduction_band_eV": 0.95, "kind": "shallow acceptor"}], "formation_energy_with_fermi_level_at_valence_band_top_eV": {"+1": 1.32, "0": 0.71, "-1": 0.74}, "formation_energy_with_fermi_level_in_mid_gap_eV": 0.25, "growth_for_these_energies": {"favours_the_defect": "most", "chemical_potentials_from_elements_at_0_K_eV": {"Li": -2.58, "Hg": -0.48}, "in_equilibrium_with": ["the phases into which the crystal would decompose, in its place", "solid HgS from the Materials Project", "solid Cu₂GaS₃ from Alexandria", "solid LiGaS₂ from the Materials Project"]}}, "structure": {"cell": {"a": 5.661, "c": 10.972}, "sites": [["Cu", "2a", 0, 0, 0], ["Hg", "2b", 0, 0, 0.5], ["Hg", "2c", 0, 0.5, 0.25], ["Ga", "2d", 0, 0.5, 0.75], ["S", "8g", 0.2075, 0.2506, 0.8758]], "relaxed_in": "r²SCAN", "starting_structure": "a calculated one from the Alexandria database"}, "ground_state": {"method": "r²SCAN", "program": "our DFT code", "energy_above_hull_meV_per_atom": 17, "magnetic_order": "none"}, "notes_on_the_results": {"notes": ["Aligned by the mean electrostatic potential, HSE06's valence-band top lies 0.58 eV below r²SCAN's, and its conduction-band bottom 0.21 eV above r²SCAN's, whose gap is 0.19 eV with the supercell's settings. These values leave out spin–orbit coupling, which narrows the ground state's gap by 0.04 eV. Unless it is said below, a deep level stays put while those edges move, so its depth changes by that edge's shift.", "The level (0/−1) is shallow: no deeper state of its hole was found by a search that began in PBEsol, and a hydrogen-like model with a calculated band mass of 0.54 free-electron masses binds it by roughly 0.024 eV. No positive state was found to be stable in the gap (though the crossing (+1/−1) lies only 0.29 eV inside the valence band).", "At a charge of −1, it has 4 S at 2.48 Å, where Hg had 4 S at 2.58 Å.", "At a charge of +1 it or the atoms near it can rearrange, but the best such structure that was found misses being stable by 0.61 eV where it comes nearest: it has 4 S at 2.41 to 2.58 Å, where Hg had 4 S at 2.58 Å, and 2 S atoms have moved 0.8 to 0.9 Å off their sites.", "These energies put the crystal 17 meV per atom above its competing phases of other formulas, which is within the functional's error, so it is taken as level with them, which narrows the chemical potentials' range or fixes them.", "With the Fermi level less than 0.24 eV below the conduction-band bottom its energy is below zero, so it would form until it had pushed the Fermi level back.", "Places off the site weren't searched at a charge of −1, and so small an ion may lie lower at one. Only the nearest neighbours are listed, so longer bonds may be left out."]}, "run_times": {"this_property": ["Our DFT code, r²SCAN single point (8 atoms, 4×4×4 k-mesh): 7 s on 4 vCPUs (AMD EPYC).", "Our DFT code, HSE06 single point, 2 runs (8 atoms, 5×5×5 k-mesh): 52 to 75 s each on 16 vCPUs (AMD EPYC).", "Our DFT code, HSE06 single point with band energies (8 atoms, 5×5×5 k-mesh, bands at 3 k-points): 89 s on 16 vCPUs (AMD EPYC).", "Our DFT code, r²SCAN single point with band energies (8 atoms, 5×5×5 k-mesh, bands at 4 k-points): 8 s on 4 vCPUs (AMD EPYC).", "Our DFT code, r²SCAN DFPT permittivity and Born charges with their ground state (8 atoms, 4×4×4 k-mesh): 1.9 min on 16 vCPUs (AMD EPYC).", "Our DFT code, r²SCAN DFPT Γ-point phonons with their ground state (8 atoms, 4×4×4 k-mesh): 7.2 min on 16 vCPUs (AMD EPYC).", "pydefect, finite-size charge corrections, 7 runs: 2 to 3 s each on 4 vCPUs, summing to 18 s.", "Its runs, timed or not, include those on the perfect crystal, and any on an element, but not those behind its hull of competing phases."]}}